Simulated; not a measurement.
{"reaction": "InH → In + H", "what": "Loss of H from indium monohydride as a radical, in the gas", "about": "Each species is calculated as one uncharged molecule in vacuum, in its lowest form found, whatever its form in a real solid, liquid or vapour. Molecules are chosen to fill series, and some have never been made.", "series": ["Loss of H from MH as a radical, in the gas", "Loss of X from InX as a radical, in the gas", "Loss of H from InHₙ as a radical, in the gas"], "method": {"program": "The DFT code, in Gaussian basis sets, with all electrons and scalar relativity (X2C).", "structures": "Shapes, conformers and spins were searched with the learned potential OrbMol-v2. The lowest few of each spin were then relaxed in PBE0-D3(BJ), which also gave the harmonic vibrations. That used x2c-TZVPPall on C and H, and the energies' basis on other atoms.", "energies": "Single points on those structures, each with a search for lower electronic states, in x2c-TZVPPall (quadruple zeta from K on) with added diffuse functions, and with no counterpoise correction. Open shells are unrestricted, and so is a singlet where that lowers it. Each species has the spin that is lowest in ωB97M-V, which is the main method. ωB97M(2) is a double hybrid.", "CCSD(T)": "On restricted Hartree–Fock orbitals, in x2c-TZVPPall, plus MP2's change on going to x2c-QZVPPall with added diffuse functions. Hf to Hg instead have cc-pwCVTZ-PP and cc-pwCVQZ-PP, with core potentials. The valence is correlated, with any shells just under it, and the rest is frozen. It isn't extrapolated to a complete basis.", "thermal_terms": "An ideal gas at 1 bar, of rigid rotors with PBE0-D3(BJ)'s unscaled harmonic vibrations. The entropy of modes under about 100 cm⁻¹ is damped by Grimme's formula. Only one conformer counts, so entropies and free energies of floppy molecules are rough. All the methods share these terms, and the spin–orbit shift.", "charges_and_bond_orders": "Intrinsic charges and spin populations come from the DFT code's own form of intrinsic atomic orbitals, and bond orders are Wiberg–Mayer indices in similar orbitals.", "spin_orbit_coupling": "Only degenerate radicals' first-order lowering is counted, from their PBE0 orbitals, or for a free atom from the DFT code's built-in PBE atom."}, "check_against_measurements": "This reaction counts as unchecked, as the check had too few cases like it. On 36 measured main-group bond enthalpies (nearly all to H, halogens or alkyls, and none of them to Ga or In), ωB97M-V is off by a mean of 10 kJ/mol (3.1%), and passes the marks that were set beforehand.", "check_of_the_search": "Of 139 random reactions that were searched again, with 2.5 times the effort and other random starts, 0 of 263 species and 2 of 32 saddles came out over 4 kJ/mol lower. The largest fall in a barrier was 41 kJ/mol (13%). The reaction enthalpies moved by a mean of 0.1 kJ/mol (0.04%). That leaves out 1 whose repeat hadn't ended.", "doubts": ["In has a degenerate ground state, whose spin–orbit lowering (about 19 kJ/mol to first order) is treated only roughly, and may be missed in part or wholly. Every method shares that error."], "products_less_reactants": {"enthalpy_at_298_K_kJ_per_mol": {"ωB97M-V": 242.5, "PBE0-D3(BJ)": 231.4, "r²SCAN-D4": 236.7, "ωB97M(2)": 239.4, "CCSD(T)": 240.5}, "agreement": "The 5 values agree on its sign. They span 11 kJ/mol, or 5% of ωB97M-V's.", "its_parts_kJ_per_mol": {"ωB97M-V electronic energy": 266.4, "spin–orbit shift": -18.9, "PBE0-D3(BJ) zero-point energy": -8.7, "heating to 298 K": 3.7}, "PBE0-D3(BJ)_entropy_at_298_K_J_per_mol_K": 81, "ωB97M-V_Gibbs_energy_at_1_bar_kJ_per_mol": {"298 K": 218, "500 K": 201, "700 K": 184}, "D3(BJ)_dispersion's_part_of_PBE0's_value_kJ_per_mol": 1.2}, "the_broken_bond_in_PBE0-D3(BJ)": {"ligand": "H", "distances_Å": {"In–H": 1.851}, "bond_order": 0.94, "relaxed_force_constant_N_per_m": 124, "ligand's_intrinsic_charge_e": -0.24, "ligand's_Bader_charge_e": -0.5, "electronic_energy_to_part_the_unrelaxed_fragments_kJ_per_mol": 255, "their_relaxation_afterwards_kJ_per_mol": {"the rest": 0, "the ligand": 0}}, "ceilings_on_the_rate": {"method": "A rough ceiling, as no path was searched: the equilibrium constant, times the rate at which the two products would rejoin if every collision of hard spheres 5 Å across did so, and at most kT/h. A barrier to rejoining, a change of spin or the need to line up makes the real rate lower, perhaps by powers of ten. It's the forward rate alone, in the high-pressure limit, so a small molecule at a reactor's pressure can be far slower, and a surface far faster. The rates aren't checked against measurements, and an error of 10 kJ/mol changes one 8-fold at 300 °C. The methods share their entropies, whose error can be tenfold too, and isn't in the spread.", "200 °C": {"log10_of_the_rate_per_s": {"ωB97M-V": -11.9, "PBE0-D3(BJ)": -10.7, "r²SCAN-D4": -11.3, "ωB97M(2)": -11.6, "CCSD(T)": -11.7}, "spread_across_methods_in_powers_of_ten": 1.2, "in_ωB97M-V": {"set_by": "the products' parting", "ΔH_kJ_per_mol": 245, "log10_of_the_prefactor_of_exp(−ΔH/RT)_per_s": 15.1}}, "300 °C": {"log10_of_the_rate_per_s": {"ωB97M-V": -7.2, "PBE0-D3(BJ)": -6.2, "r²SCAN-D4": -6.7, "ωB97M(2)": -6.9, "CCSD(T)": -7.1}, "spread_across_methods_in_powers_of_ten": 1.0, "in_ωB97M-V": {"set_by": "the products' parting", "ΔH_kJ_per_mol": 246, "log10_of_the_prefactor_of_exp(−ΔH/RT)_per_s": 15.2}}, "400 °C": {"log10_of_the_rate_per_s": {"ωB97M-V": -3.9, "PBE0-D3(BJ)": -3.1, "r²SCAN-D4": -3.5, "ωB97M(2)": -3.7, "CCSD(T)": -3.8}, "spread_across_methods_in_powers_of_ten": 0.9, "in_ωB97M-V": {"set_by": "the products' parting", "ΔH_kJ_per_mol": 247, "log10_of_the_prefactor_of_exp(−ΔH/RT)_per_s": 15.2}}}, "species": [{"species": "InH", "name": "indium monohydride", "formula": "HIn", "spin": "singlet", "spins_tried": ["singlet", "triplet"], "starts_relaxed": {"by the learned potential": 14, "by DFT, until clearly higher": 2}, "in_PBE0-D3(BJ)": {"bonds_to_the_centre": [{"ligand": "H", "count": 1, "distances_Å": {"In–H": 1.851}, "bond_order": 0.94, "relaxed_force_constant_N_per_m": 124, "ligand's_intrinsic_charge_e": -0.24}], "centre's_charge_e": {"intrinsic": 0.24, "Bader": 0.5}, "dipole_moment_D": 0.8, "highest_filled_level_eV": -5.7, "orbital_gap_eV": 3.95, "zero_point_energy_kJ_per_mol": 8.7, "entropy_at_298_K_J_per_mol_K": 208, "strongest_harmonic_infrared_bands_[cm⁻¹,km/mol]": [[1454, 933]], "atoms_Å": "In 0.000 0.000 0.000; H -0.971 0.899 1.295"}}, {"species": "In", "name": "indium atom", "formula": "In", "spin": "doublet", "⟨S²⟩_in_ωB97M-V": 0.753, "spins_tried": ["doublet", "quartet"], "in_PBE0-D3(BJ)": {"centre's_intrinsic_spin_population": 1.0, "dipole_moment_D": 0.0, "highest_filled_level_eV": -3.6, "orbital_gap_eV": 1.68, "zero_point_energy_kJ_per_mol": 0.0, "entropy_at_298_K_J_per_mol_K": 174, "atoms_Å": "In 0.000 0.000 0.000"}}, {"species": "H", "name": "hydrogen atom", "formula": "H", "smiles": "[H]", "spin": "doublet", "⟨S²⟩_in_ωB97M-V": 0.75}], "run_times": ["search over shapes, conformers and spins, with the learned potential OrbMol-v2 (2 atoms): 8 s on 4 vCPUs (AMD EPYC).", "PBE0-D3(BJ) relaxations and vibrations, in the DFT code, 3 runs (1 to 2 atoms): 4 to 30 s each on 4 vCPUs (AMD EPYC, Intel Xeon).", "single points in four functionals, with PBE0's charges and bond orders, in the DFT code, 3 runs (1 to 2 atoms): 7 to 30 s each on 4 vCPUs (AMD EPYC, Intel Xeon).", "PBE0 single points without and with spin–orbit coupling, in the DFT code, 3 runs (1 to 2 atoms): 3 to 10 s each on 4 vCPUs (AMD EPYC).", "CCSD(T) in a triple-zeta basis, and MP2 in a quadruple-zeta one, in the DFT code, 3 runs (1 to 2 atoms): 2 to 14 s each on 4 vCPUs (AMD EPYC).", "PBE0-D3(BJ) single points of the two unrelaxed fragments, in the DFT code (1 atoms): 9 s on 4 vCPUs (AMD EPYC)."]}